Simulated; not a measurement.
{"formula": "Tl3AsSe3", "space_group": "R3m", "property": "the gap in a hybrid whose share of exact exchange follows the crystal's screening", "method": {"name": "a dielectric-dependent hybrid, starting from the crystal as relaxed in r²SCAN+rVV10", "program": "dft", "run_in": "DD-r²SCANH with spin–orbit coupling", "in_general": "DD-r²SCANH is r²SCAN with a share 1/ε∞ of exact exchange at every range. Elements beyond Ni bring spin–orbit coupling, except beside some lanthanides. Zero-point motion, narrowing wide gaps by up to 1 eV, is omitted. Allowing for both, over 39 solids (Riemelmoser et al., 2026, Nat. Commun. 17, 8323) its mean error was 0.1 eV for gaps under 4.5 eV and 0.4 above. HSE06 rivals it only below 2 eV. The DFT code gives the permittivity and the levels, and our own scripts find the band edges among them.", "caveats": ["This hybrid has no fitted number, but its authors chose r²SCAN as its base by agreement with measured band gaps, and this crystal may have been among those compared."]}, "values": {"band_gap_by_DD-r²SCANH_in_eV": 1.07, "excess_of_the_least_direct_gap_over_the_band_gap_by_DD-r²SCANH_in_eV": 0, "electronic_permittivity_by_r²SCAN": 10.58}, "structure": {"cell": {"a": 9.901, "c": 7.114}, "sites": [["Tl", "9b", 0.1288, 0.8712, 0], ["As", "3a", 0, 0, 0.5906], ["Se", "9b", 0.1257, 0.8743, 0.4428]], "relaxed_in": "r²SCAN+rVV10", "starting_structure": "a calculated one from the Materials Project"}, "notes_on_the_results": {"notes": ["The DFT code calculated the crystal as relaxed in r²SCAN+rVV10, with no atom moved, in the dielectric-dependent hybrid DD-r²SCANH, which here is r²SCAN with 9.5% exact exchange at every range.", "That share is the inverse of the electronic permittivity, which by perturbation theory in r²SCAN is 10.6, the mean of the principal values 9.6, 11.0 and 11.0.", "Band gap in DD-r²SCANH, with spin–orbit coupling: 1.07 eV, direct, at the zone-boundary point k = (0, 1, 0.5). Without the coupling the band gap is 1.17 eV. Here k is in the reciprocal axes of the conventional cell."]}, "run_times": {"this_calculation": ["r²SCAN DFPT permittivity and Born charges with their ground state (7 atoms, 6×6×6 k-mesh, 6×6×6 k-mesh for the field's response in a reduced basis): 90 s on 16 vCPUs (AMD EPYC).", "r²SCAN-based global hybrid single point (7 atoms, 100 k-points): 9.3 min on 16 vCPUs (Intel Xeon).", "r²SCAN-based global hybrid single point with band energies (7 atoms, 100 k-points, bands at 2 k-points): 5.7 min on 16 vCPUs (AMD EPYC).", "r²SCAN+SOC single point with band energies (7 atoms, 4×4×4 k-mesh, with a search for the band edges over many further k-points): 2.3 min on 16 vCPUs (Intel Xeon).", "r²SCAN-based global hybrid+SOC single point with band energies (7 atoms, 100 k-points, bands at 1 k-point): 33 min on 32 vCPUs (Intel Xeon).", "Together these used 22 vCPU-hours."]}}